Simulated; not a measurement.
{"formula": "ScBO3", "space_group": "R-3c", "property": "point defect", "of": {"defect": "Zr on Sc's site"}, "method": {"name": "r²SCAN supercell at one k-point, searched from several starting structures in PBEsol, relaxed in VASP, given its energies by single points in our DFT code, corrected for its size, and set against HSE06's band edges", "program": "VASP 6.6.1 for the supercells' structures, with our DFT code for their energies, our DFT code for the band edges and the permittivity, and pydefect 0.10.1 for the correction", "known_error": "Twenty donors' levels were 0.15 eV from measured ones on average, but the seven deeper than 0.1 eV were 0.4 off and the worst 1.4; formation energies were 0.5 eV off for Schottky and Frenkel pairs, nearly all in halides, and a like calculation of neutral oxygen vacancies was 0.8 eV off. All those tests but the oxygen vacancies' had VASP's energies for the supercells, and not our DFT code's. The cells weren't relaxed again in our DFT code, which would usually change the energies only slightly. A capture's relaxation and emission peak are more sensitive to that."}, "notes": ["Charges from +1 to −1 were calculated, in a supercell of 80 atoms whose images lie 9.5 Å apart. There, at one mean-value k-point, away from Γ, VASP relaxed eight defect structures with PBEsol, and then, with r²SCAN, the best at each charge that the defect held. A relaxation stops, often at its first step in the second functional, once it is predicted to gain under 4 meV more in the first or 8 meV in the second, and that gain is counted. One that runs out of steps may have up to 50 meV left. The size correction (after Kumagai and Oba) uses a static permittivity of 12.6 to 13.4 by axis.", "The remaining notes are on the crystal's structure and ground state.", "The gap in r²SCAN is typically 20 to 30% too narrow, by our tests."], "caution": "Some of these results are doubtful; see the notes after them.", "structure": {"cell": {"a": 4.763, "c": 15.302}, "sites": [["Sc", "6b", 0, 0, 0], ["B", "6a", 0, 0, 0.25], ["O", "18e", 0.2893, 0, 0.25]], "relaxed_in": "r²SCAN", "starting_structure": "a measured one from the Crystallography Open Database"}, "values": {"host_band_gap_eV": 6.3, "stable_charges": [1, 0], "further_charges_may_be_stable": true, "transition_levels": [{"charges": "+1/0", "above_valence_band_eV": 5.31, "below_conduction_band_eV": 0.99}], "formation_energy_with_fermi_level_at_valence_band_top_eV": {"+1": -3.74, "0": 1.57, "-1": 8.21}, "formation_energy_with_fermi_level_in_mid_gap_eV": -0.59, "growth_for_these_energies": {"favours_the_defect": "most", "chemical_potentials_from_elements_at_0_K_eV": {"Zr": -2.81, "Sc": -3.56}, "in_equilibrium_with": ["solid Sc₃B₅O₁₂ from the Materials Project", "solid ZrB₂ from the Materials Project", "solid ZrO₂ from the Materials Project"]}, "unpaired_electrons": {"+1": 0, "0": 1}, "capture_of_a_carrier": {"charge_before": 0, "captures": "hole", "zero_phonon_line_eV": 5.31, "relaxation_energy_eV": null, "mean_phonon_energy_meV": null, "huang_rhys_factor": null, "classical_barrier_to_nonradiative_capture_eV": null, "emission_peak_if_radiative_eV": null, "emission_width_at_300_K_eV": null}}, "ground_state": {"method": "r²SCAN", "program": "our DFT code", "energy_above_hull_meV_per_atom": 0, "magnetic_order": "none"}, "notes_on_the_results": {"notes": ["Aligned by the mean electrostatic potential, HSE06's valence-band top lies 0.82 eV below r²SCAN's, and its conduction-band bottom 0.64 eV above r²SCAN's, whose gap is 4.84 eV with the supercell's settings. Unless it is said below, a deep level stays put while those edges move, so its depth changes by that edge's shift.", "The formation energies and levels are from single points in our DFT code with r²SCAN, at the same k-point, on the structures that VASP relaxed: the perfect cell's and the defect's at charges of +1, 0 and −1. The elements' energies are our DFT code's too, as the chemical potentials are. The structures, the spins, the orbitals that decide which states count and the relaxation that follows a capture are VASP's. So are r²SCAN's own gap and band edges above, and the energy by which the perfect crystal traps a carrier, which therefore compares only roughly with the energies here.", "No negative state was found to be stable in the gap (though the crossing (0/−1) lies only 0.35 eV inside the conduction band).", "At a charge of +1, it has 6 O at 2.11 Å, where Sc had 6 O at 2.13 Å. At a charge of 0, with one unpaired electron and 76% of the atoms' spin on one Zr, it has 6 O at 2.16 to 2.19 Å, where Sc had 6 O at 2.13 Å.", "At a charge of 0 the defect can capture a hole from the valence-band top, which frees 5.31 eV. The energy that the atoms then give to phonons is too sensitive to the small forces that were left on the initial structure, so it isn't given, and nor is what follows from it. Any error in HSE06's gap passes into these energies. The hole is taken from its band's edge, though by this method it first traps itself in this crystal, by 0.74 eV, which would lower the zero-phonon line by as much.", "Where Zr has a partly filled d or f shell, its levels are less sure, since r²SCAN misplaces such a shell. At a charge of −1 the extra electrons spread widely from each of the search's usual starting structures that settled in PBEsol, whose conduction band lies too low. So three distorted starting structures were relaxed again at a k-point where that band lies 0.09 eV higher. None gave a settled structure with those electrons localised in the gap. A DX centre isn't ruled out.", "O₂ is taken as no richer than at 1000 K and 1 bar, and all else is at 0 K. With the Fermi level less than 3.74 eV above the valence-band top its energy is below zero, so it would form until it had pushed the Fermi level back.", "At a charge of −1, where it isn't stable, the last carriers may be the band's own, which only so small a cell holds near the defect. Only the nearest neighbours are listed, so longer bonds may be left out. HSE06 often makes so wide a gap too narrow, by a few tenths of an eV or, in the widest, by over 2 eV, so levels may lie further from one edge or both than is given, and one just inside the true gap may be missed. The edges' error also passes into the formation energies of charged states, and of those with a shallow or localised carrier."]}, "run_times": {"this_property": ["Our DFT code, r²SCAN single point, 5 runs: from 5 s (10 atoms, 108 k-points) to 47 s (80 atoms, 1 k-point, spin-polarised) on 4 vCPUs, summing to 2.2 min.", "Our DFT code, HSE06 single point with band energies (10 atoms, 4×4×4 k-mesh, bands at 1 k-point): 11 s on 16 vCPUs (AMD EPYC).", "Our DFT code, r²SCAN single point with band energies (10 atoms, 196 k-points, bands at 4 k-points): 7 s on 4 vCPUs (AMD EPYC).", "Our DFT code, r²SCAN DFPT Γ-point phonons, permittivity and Born charges with their ground state (10 atoms, 108 k-points, further k-points of its own for the field's response): 11 s on 16 vCPUs (AMD EPYC).", "pydefect, finite-size charge corrections, 10 runs: 2 to 5 s each on 4 vCPUs (Intel Xeon), summing to 31 s.", "Its runs, timed or not, include those on the perfect crystal, and any on an element, but not those behind its hull of competing phases."]}}